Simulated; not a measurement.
{"formula": "Sr2PdAu3Ga4", "space_group": "P-4m2", "property": "orbital make-up of the electronic states", "method": {"name": "r²SCAN, with Löwdin's projections of the states", "program": "our DFT code", "known_error": "In our tests on 61 crystals, our DFT code and VASP agreed within 0.05 eV on a centre and 1 point on a share nine times in ten, but another choice of orbitals often changes a share by 10 to 60% of itself, and typically moves a centre by 0.1 eV, or by 0.3 for an early metal's d and 0.7 for a metal's p."}, "notes": ["Our DFT code projects the states on free atoms' orbitals, made orthogonal by Löwdin's method, and our own script averages over energy, so counts and shares are approximate.", "A shell's centre is the mean energy of the middle 80% of its filled states, over all its element's atoms, and its marks are the means around their 10% and 90% points. Its count includes its share of the bonds, so a formally empty shell has one too.", "Energies are from the Fermi level, and states are counted down to −12 eV, or −17 for Ga 4s and Ga 4p. A shell may have gaps between its marks, so its centre is a mean and needn't be a level. Weight in a distant band can pull a mark far out, and the centre too.", "Densities of states are of both spins, and are converged to about 5%, except beside narrow peaks and in dips. Those at the Fermi level are averaged over about 0.1 eV, so beside a steep edge they take in its tail.", "The rest of the states lies in shells that aren't named, such as most elements' outer s, or in no orbital, as between the atoms. Most metals' empty p shells aren't projected on, so their neighbours' counts and shares take in part of that weight.", "The empty d shell of Sr is projected on for the shares, and not for the counts.", "The d shell of Sr is wide enough to take in part of the neighbours' states, so its weight at the Fermi level can be too high.", "These states are calculated without spin–orbit coupling, which would split Au 5d."], "structure": {"cell": {"a": 4.483, "c": 10.469}, "sites": [["Sr", "2g", 0, 0.5, 0.2476], ["Pd", "1a", 0, 0, 0], ["Au", "1b", 0.5, 0.5, 0], ["Au", "2g", 0, 0.5, 0.6335], ["Ga", "1c", 0.5, 0.5, 0.5], ["Ga", "1d", 0, 0, 0.5], ["Ga", "2g", 0, 0.5, 0.8815]], "relaxed_in": "r²SCAN", "starting_structure": "a calculated one from the Alexandria database"}, "values": {"filled_shells": {"Pd 4d": {"electrons_per_atom": 9.4, "centre_eV": -3.15, "lower_mark_eV": -4.5, "upper_mark_eV": -2.0}, "Au 5d": {"electrons_per_atom": 9.6, "centre_eV": -5.17, "lower_mark_eV": -6.1, "upper_mark_eV": -3.9}, "Ga 4s": {"electrons_per_atom": 1.4, "centre_eV": -6.36, "lower_mark_eV": -8.9, "upper_mark_eV": -1.6}, "Ga 4p": {"electrons_per_atom": 2.4, "centre_eV": -2.96, "lower_mark_eV": -6.5, "upper_mark_eV": -0.4}}, "states_at_the_fermi_level_per_eV_per_atom": 0.46, "mean_states_per_eV_per_atom_in_ranges_from_the_fermi_level": {"−1.5 to 0 eV": 0.43, "−0.3 to 0 eV": 0.45, "0 to 0.3 eV": 0.44, "0 to 1.5 eV": 0.38}, "shares_at_the_fermi_level_percent": {"Ga 4p": 50, "Sr 4d": 22, "Au 5d": 7, "Ga 4s": 6, "Pd 4d": 5, "the rest": 10}, "states_at_the_fermi_level_per_eV_per_atom_of_its_element": {"Sr 4d": 0.5, "Pd 4d": 0.23, "Au 5d": 0.11, "Ga 4s": 0.064, "Ga 4p": 0.57}}, "ground_state": {"method": "r²SCAN", "program": "our DFT code", "energy_above_hull_meV_per_atom": 2, "magnetic_order": "none"}, "notes_on_the_results": {"notes": ["Within 1.5 eV of the Fermi level the density of states, per eV and atom and averaged over about 0.1 eV, is highest (0.47) at −0.65 eV. Within 1.5 eV of the Fermi level it is lowest (0.33) at +1.45 eV."]}, "run_times": {"this_property": ["Our DFT code, r²SCAN single point with density of states, 2 runs (10 atoms, 256 k-points, 1,575-point k-mesh for the density of states): 38 to 39 s each on 16 vCPUs (AMD EPYC).", "Of these, the runs added for the analysis of the shells (methods run: r²SCAN) used 10 vCPU-minutes.", "Of these, the runs added for the analysis of the Fermi level (methods run: r²SCAN) used 10 vCPU-minutes.", "A calculation may also rest on runs that weren't added for it."]}}